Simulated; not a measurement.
{"material": "amorphous Ti₀.₆Tb₀.₄O₁.₈ on 4H-SiC", "family": "amorphous insulators on GaN and silicon carbide", "design": {"channel": "4H-SiC", "host": "Ti", "guest": "Tb", "share": 0.4, "nitrogen": 0}, "what": "one periodic stack of amorphous Ti₀.₆Tb₀.₄O₁.₈ and 4H-SiC(0001), with two interfaces", "formula": "Tb14Ti21C120H24O75Si120", "method": "Quenched from the melt with the learned potential PET-MAD, and partly relaxed in r²SCAN (our DFT code) with the channel's inner planes held. The barriers use this stack's line-up, HSE06 edges for the channel, and dielectric-dependent PBE0 edges for the vibrating glass. The channel is two mirrored halves, whose backs are capped with hydrogen and face each other across a gap.", "check_against_measurements": {"summary": "Barriers for holes were compared with 18 photoemission values from three groups, mostly of simple oxides on GaN. A change of insulator within one group's values was 0.63 eV off, against 1.03 eV for predicting no change, but among the metal oxides alone it was hardly better than predicting no change. Barriers for electrons failed the same check (1.6 eV off, no better than no change), and oxynitrides, the interface's own dipole and the other properties are unchecked.", "properties": {"barrier for holes": {"bar": "missed, with an error in a change of 0.63 eV, where 0.5 was allowed and predicting no change gives 1.03", "least_change_taken_as_resolved": "0.65 eV"}}, "failed": {"barrier for electrons": "an error in a change of 1.63 eV, against a bar of 0.50 and 1.60 for predicting no change"}}, "caveats": ["The learned potential treated Tb as Y. DFT has Tb with its 4f shell in the core, so the edges leave out any 4f levels.", "The hybrid's gaps of these glasses can miss those of real films by about 2 eV either way. Silica's is 9.9 eV against a measured 8.9 (Afanas'ev and Stesmans, 2000), and MgO's barriers on GaN are 2.3 eV for holes and 0.1 for electrons, against a measured 1.2 and 2.8 (Supardan and colleagues, 2019)."], "caution": "Some of these results are doubtful; see the notes after them.", "quench_ps": 13.8, "barriers_ev": {"electrons": 0.116, "holes": 1.893}, "r2scan_gap_at_one_k_point_ev": 1.97, "largest_force_left_ev_angstrom": 0.069, "structure_from_learned_potential": {"lattice_angstrom": [[9.228, 5.328, 0.0], [-9.228, 5.328, 0.0], [0.0, 0.0, 44.382]], "sites_fractional": [["Si", 0.9985, 0.5, 0.6174], ["Si", 0.1598, 0.8324, 0.6181], ["Si", 0.995, 0.0006, 0.6176], ["Si", 0.1676, 0.3376, 0.617], ["Si", 0.33, 0.6695, 0.6173], ["Si", 0.3325, 0.1675, 0.6162], ["Si", 0.4972, 0.4991, 0.6157], ["Si", 0.6636, 0.8361, 0.6174], ["Si", 0.4952, 0.0025, 0.619], ["Si", 0.6644, 0.3332, 0.6179], ["Si", 0.8307, 0.6695, 0.6176], ["Si", 0.8313, 0.1661, 0.6183], ["C", 0.1637, 0.6682, 0.6033], ["C", 0.3287, 0.9984, 0.6037], ["C", 0.1646, 0.1679, 0.6039], ["C", 0.3317, 0.5037, 0.6026], ["C", 0.4967, 0.8363, 0.6042], ["C", 0.4994, 0.3327, 0.6023], ["C", 0.6644, 0.6688, 0.6034], ["C", 0.8306, 0.0012, 0.6029], ["C", 0.6642, 0.1661, 0.6041], ["C", 0.831, 0.501, 0.604], ["C", 0.9972, 0.8353, 0.6034], ["C", 0.9982, 0.3325, 0.6036], ["Si", 0.1661, 0.667, 0.5608], ["Si", 0.3325, 0.9993, 0.561], ["Si", 0.166, 0.1668, 0.5609], ["Si", 0.3328, 0.5008, 0.5604], ["Si", 0.4994, 0.8341, 0.5611], ["Si", 0.5003, 0.3331, 0.5603], ["Si", 0.6666, 0.6673, 0.5608], ["Si", 0.8329, 0.0003, 0.5607], ["Si", 0.6661, 0.1662, 0.5612], ["Si", 0.8327, 0.5001, 0.5611], ["Si", 0.9996, 0.8337, 0.5608], ["Si", 0.9995, 0.3329, 0.5609], ["C", 0.1667, 0.5, 0.5467], ["C", 0.3333, 0.8333, 0.5467], ["C", 0.1667, 1.0, 0.5467], ["C", 0.3333, 0.3333, 0.5467], ["C", 0.5, 0.6667, 0.5467], ["C", 0.5, 0.1667, 0.5467], ["C", 0.6667, 0.5, 0.5467], ["C", 0.8333, 0.8333, 0.5467], ["C", 0.6667, 1.0, 0.5467], ["C", 0.8333, 0.3333, 0.5467], ["C", 0.0, 0.6667, 0.5467], ["C", 0.0, 0.1667, 0.5467], ["Si", 0.1667, 0.5, 0.504], ["Si", 0.3333, 0.8333, 0.504], ["Si", 0.1667, 1.0, 0.504], ["Si", 0.3333, 0.3333, 0.504], ["Si", 0.5, 0.6667, 0.504], ["Si", 0.5, 0.1667, 0.504], ["Si", 0.6667, 0.5, 0.504], ["Si", 0.8333, 0.8333, 0.504], ["Si", 0.6667, 1.0, 0.504], ["Si", 0.8333, 0.3333, 0.504], ["Si", 0.0, 0.6667, 0.504], ["Si", 0.0, 0.1667, 0.504], ["C", 0.1667, 0.6667, 0.4898], ["C", 0.3333, 0.0, 0.4898], ["C", 0.1667, 0.1667, 0.4898], ["C", 0.3333, 0.5, 0.4898], ["C", 0.5, 0.8333, 0.4898], ["C", 0.5, 0.3333, 0.4898], ["C", 0.6667, 0.6667, 0.4898], ["C", 0.8333, 0.0, 0.4898], ["C", 0.6667, 0.1667, 0.4898], ["C", 0.8333, 0.5, 0.4898], ["C", 0.0, 0.8333, 0.4898], ["C", 0.0, 0.3333, 0.4898], ["Si", 0.1667, 0.6667, 0.4473], ["Si", 0.3333, 0.0, 0.4473], ["Si", 0.1667, 0.1667, 0.4473], ["Si", 0.3333, 0.5, 0.4473], ["Si", 0.5, 0.8333, 0.4473], ["Si", 0.5, 0.3333, 0.4473], ["Si", 0.6667, 0.6667, 0.4473], ["Si", 0.8333, 0.0, 0.4473], ["Si", 0.6667, 0.1667, 0.4473], ["Si", 0.8333, 0.5, 0.4473], ["Si", 0.0, 0.8333, 0.4473], ["Si", 0.0, 0.3333, 0.4473], ["C", 1.0, 0.5, 0.4332], ["C", 0.1667, 0.8333, 0.4332], ["C", 0.0, 0.0, 0.4332], ["C", 0.1667, 0.3333, 0.4332], ["C", 0.3333, 0.6667, 0.4332], ["C", 0.3333, 0.1667, 0.4332], ["C", 0.5, 0.5, 0.4332], ["C", 0.6667, 0.8333, 0.4332], ["C", 0.5, 1.0, 0.4332], ["C", 0.6667, 0.3333, 0.4332], ["C", 0.8333, 0.6667, 0.4332], ["C", 0.8333, 0.1667, 0.4332], ["Si", 1.0, 0.5, 0.3905], ["Si", 0.1667, 0.8333, 0.3905], ["Si", 0.0, 0.0, 0.3905], ["Si", 0.1667, 0.3333, 0.3905], ["Si", 0.3333, 0.6667, 0.3905], ["Si", 0.3333, 0.1667, 0.3905], ["Si", 0.5, 0.5, 0.3905], ["Si", 0.6667, 0.8333, 0.3905], ["Si", 0.5, 1.0, 0.3905], ["Si", 0.6667, 0.3333, 0.3905], ["Si", 0.8333, 0.6667, 0.3905], ["Si", 0.8333, 0.1667, 0.3905], ["C", 0.1667, 0.6667, 0.3763], ["C", 0.3333, 0.0, 0.3763], ["C", 0.1667, 0.1667, 0.3763], ["C", 0.3333, 0.5, 0.3763], ["C", 0.5, 0.8333, 0.3763], ["C", 0.5, 0.3333, 0.3763], ["C", 0.6667, 0.6667, 0.3763], ["C", 0.8333, 0.0, 0.3763], ["C", 0.6667, 0.1667, 0.3763], ["C", 0.8333, 0.5, 0.3763], ["C", 0.0, 0.8333, 0.3763], ["C", 0.0, 0.3333, 0.3763], ["H", 0.1667, 0.6667, 0.3522], ["H", 0.3333, 0.0, 0.3522], ["H", 0.1667, 0.1667, 0.3522], ["H", 0.3333, 0.5, 0.3522], ["H", 0.5, 0.8333, 0.3522], ["H", 0.5, 0.3333, 0.3522], ["H", 0.6667, 0.6667, 0.3522], ["H", 0.8333, 0.0, 0.3522], ["H", 0.6667, 0.1667, 0.3522], ["H", 0.8333, 0.5, 0.3522], ["H", 0.0, 0.8333, 0.3522], ["H", 0.0, 0.3333, 0.3522], ["Si", 0.0025, 0.5053, 0.999], ["Si", 0.1715, 0.8412, 0.0001], ["Si", 0.9995, 0.0035, 0.0005], ["Si", 0.1725, 0.3382, 0.0], ["Si", 0.3398, 0.6737, 0.9997], ["Si", 0.3332, 0.1709, 1.0], ["Si", 0.5039, 0.5067, 0.0003], ["Si", 0.6699, 0.8393, 0.0001], ["Si", 0.5052, 0.0062, 0.9985], ["Si", 0.6729, 0.343, 0.9996], ["Si", 0.8382, 0.6722, 0.0011], ["Si", 0.8388, 0.1742, 0.9993], ["C", 0.1709, 0.6724, 0.0125], ["C", 0.338, 0.0057, 0.0135], ["C", 0.1669, 0.1692, 0.0144], ["C", 0.3372, 0.506, 0.0144], ["C", 0.5038, 0.8398, 0.0142], ["C", 0.5021, 0.338, 0.0134], ["C", 0.6706, 0.6721, 0.014], ["C", 0.8349, 0.0049, 0.0142], ["C", 0.67, 0.1733, 0.0132], ["C", 0.8382, 0.5061, 0.0149], ["C", 0.0041, 0.8385, 0.0146], ["C", 0.0056, 0.3403, 0.0133], ["Si", 0.1672, 0.6675, 0.0562], ["Si", 0.3343, 0.001, 0.0565], ["Si", 0.1664, 0.1669, 0.0568], ["Si", 0.3339, 0.5011, 0.0568], ["Si", 0.5007, 0.8346, 0.0566], ["Si", 0.5003, 0.334, 0.0564], ["Si", 0.6672, 0.6675, 0.0568], ["Si", 0.8333, 0.0008, 0.0567], ["Si", 0.667, 0.1677, 0.0561], ["Si", 0.8342, 0.5007, 0.057], ["Si", 0.0008, 0.8341, 0.057], ["Si", 0.0009, 0.3346, 0.0563], ["C", 0.1667, 0.5, 0.0708], ["C", 0.3333, 0.8333, 0.0708], ["C", 0.1667, 1.0, 0.0708], ["C", 0.3333, 0.3333, 0.0708], ["C", 0.5, 0.6667, 0.0708], ["C", 0.5, 0.1667, 0.0708], ["C", 0.6667, 0.5, 0.0708], ["C", 0.8333, 0.8333, 0.0708], ["C", 0.6667, 1.0, 0.0708], ["C", 0.8333, 0.3333, 0.0708], ["C", 0.0, 0.6667, 0.0708], ["C", 0.0, 0.1667, 0.0708], ["Si", 0.1667, 0.5, 0.1135], ["Si", 0.3333, 0.8333, 0.1135], ["Si", 0.1667, 1.0, 0.1135], ["Si", 0.3333, 0.3333, 0.1135], ["Si", 0.5, 0.6667, 0.1135], ["Si", 0.5, 0.1667, 0.1135], ["Si", 0.6667, 0.5, 0.1135], ["Si", 0.8333, 0.8333, 0.1135], ["Si", 0.6667, 1.0, 0.1135], ["Si", 0.8333, 0.3333, 0.1135], ["Si", 0.0, 0.6667, 0.1135], ["Si", 0.0, 0.1667, 0.1135], ["C", 0.1667, 0.6667, 0.1277], ["C", 0.3333, 0.0, 0.1277], ["C", 0.1667, 0.1667, 0.1277], ["C", 0.3333, 0.5, 0.1277], ["C", 0.5, 0.8333, 0.1277], ["C", 0.5, 0.3333, 0.1277], ["C", 0.6667, 0.6667, 0.1277], ["C", 0.8333, 0.0, 0.1277], ["C", 0.6667, 0.1667, 0.1277], ["C", 0.8333, 0.5, 0.1277], ["C", 0.0, 0.8333, 0.1277], ["C", 0.0, 0.3333, 0.1277], ["Si", 0.1667, 0.6667, 0.1702], ["Si", 0.3333, 0.0, 0.1702], ["Si", 0.1667, 0.1667, 0.1702], ["Si", 0.3333, 0.5, 0.1702], ["Si", 0.5, 0.8333, 0.1702], ["Si", 0.5, 0.3333, 0.1702], ["Si", 0.6667, 0.6667, 0.1702], ["Si", 0.8333, 0.0, 0.1702], ["Si", 0.6667, 0.1667, 0.1702], ["Si", 0.8333, 0.5, 0.1702], ["Si", 0.0, 0.8333, 0.1702], ["Si", 0.0, 0.3333, 0.1702], ["C", 1.0, 0.5, 0.1843], ["C", 0.1667, 0.8333, 0.1843], ["C", 0.0, 0.0, 0.1843], ["C", 0.1667, 0.3333, 0.1843], ["C", 0.3333, 0.6667, 0.1843], ["C", 0.3333, 0.1667, 0.1843], ["C", 0.5, 0.5, 0.1843], ["C", 0.6667, 0.8333, 0.1843], ["C", 0.5, 1.0, 0.1843], ["C", 0.6667, 0.3333, 0.1843], ["C", 0.8333, 0.6667, 0.1843], ["C", 0.8333, 0.1667, 0.1843], ["Si", 1.0, 0.5, 0.2269], ["Si", 0.1667, 0.8333, 0.2269], ["Si", 0.0, 0.0, 0.2269], ["Si", 0.1667, 0.3333, 0.2269], ["Si", 0.3333, 0.6667, 0.2269], ["Si", 0.3333, 0.1667, 0.2269], ["Si", 0.5, 0.5, 0.2269], ["Si", 0.6667, 0.8333, 0.2269], ["Si", 0.5, 1.0, 0.2269], ["Si", 0.6667, 0.3333, 0.2269], ["Si", 0.8333, 0.6667, 0.2269], ["Si", 0.8333, 0.1667, 0.2269], ["C", 0.1667, 0.6667, 0.2411], ["C", 0.3333, 0.0, 0.2411], ["C", 0.1667, 0.1667, 0.2411], ["C", 0.3333, 0.5, 0.2411], ["C", 0.5, 0.8333, 0.2411], ["C", 0.5, 0.3333, 0.2411], ["C", 0.6667, 0.6667, 0.2411], ["C", 0.8333, 0.0, 0.2411], ["C", 0.6667, 0.1667, 0.2411], ["C", 0.8333, 0.5, 0.2411], ["C", 0.0, 0.8333, 0.2411], ["C", 0.0, 0.3333, 0.2411], ["H", 0.1667, 0.6667, 0.2652], ["H", 0.3333, 0.0, 0.2652], ["H", 0.1667, 0.1667, 0.2652], ["H", 0.3333, 0.5, 0.2652], ["H", 0.5, 0.8333, 0.2652], ["H", 0.5, 0.3333, 0.2652], ["H", 0.6667, 0.6667, 0.2652], ["H", 0.8333, 0.0, 0.2652], ["H", 0.6667, 0.1667, 0.2652], ["H", 0.8333, 0.5, 0.2652], ["H", 0.0, 0.8333, 0.2652], ["H", 0.0, 0.3333, 0.2652], ["Ti", 0.0198, 0.8571, 0.9418], ["O", 0.788, 0.4191, 0.9052], ["O", 0.6622, 0.3209, 0.6551], ["O", 0.426, 0.9205, 0.7534], ["Ti", 0.8474, 0.5133, 0.9401], ["O", 0.4899, 0.4858, 0.6516], ["O", 0.8243, 0.7701, 0.7685], ["O", 0.5944, 0.1274, 0.906], ["Ti", 0.0884, 0.8016, 0.88], ["Ti", 0.5071, 0.1818, 0.6835], ["Ti", 0.466, 0.3719, 0.7667], ["O", 0.5808, 0.8011, 0.9056], ["O", 0.8627, 0.0853, 0.7139], ["Tb", 0.2292, 0.4814, 0.814], ["Tb", 0.4574, 0.6828, 0.7588], ["O", 0.1242, 0.9715, 0.9095], ["O", 0.0768, 0.916, 0.8496], ["O", 0.0096, 0.0332, 0.7571], ["Ti", 0.9809, 0.7286, 0.6861], ["O", 0.4741, 0.3057, 0.808], ["O", 0.8177, 0.5672, 0.7049], ["O", 0.66, 0.8331, 0.9628], ["O", 0.8559, 0.0196, 0.8914], ["O", 0.45, 0.1525, 0.8633], ["Tb", 0.8564, 0.365, 0.6897], ["O", 0.5052, 0.0045, 0.9615], ["O", 0.1716, 0.858, 0.9622], ["O", 0.6691, 0.1606, 0.8068], ["O", 0.2737, 0.8524, 0.888], ["O", 0.359, 0.6826, 0.9625], ["O", 0.8523, 0.6796, 0.9637], ["O", 0.8801, 0.1875, 0.7735], ["Ti", 0.5132, 0.1781, 0.8258], ["O", 0.315, 0.6672, 0.7182], ["O", 0.3774, 0.9813, 0.8154], ["O", 0.2877, 0.2426, 0.7546], ["O", 0.831, 0.1573, 0.6557], ["O", 0.5017, 0.5164, 0.9629], ["O", 0.9921, 0.5102, 0.9619], ["Ti", 0.1883, 0.0376, 0.7343], ["Ti", 0.8188, 0.9054, 0.7416], ["Tb", 0.8012, 0.5539, 0.7556], ["Tb", 0.0731, 0.2512, 0.7411], ["O", 0.7529, 0.7614, 0.8456], ["O", 0.044, 0.8749, 0.713], ["O", 0.3412, 0.1741, 0.6531], ["Ti", 0.3286, 0.3333, 0.9376], ["O", 0.1693, 0.1717, 0.7044], ["O", 0.5693, 0.549, 0.7429], ["O", 0.323, 0.6751, 0.6548], ["Ti", 0.4972, 0.6759, 0.94], ["O", 0.4851, 0.3288, 0.6983], ["O", 0.8354, 0.57, 0.807], ["Tb", 0.393, 0.8259, 0.8492], ["O", 0.3338, 0.7219, 0.8013], ["O", 0.108, 0.6911, 0.7666], ["O", 0.9375, 0.0703, 0.825], ["Ti", 0.708, 0.8676, 0.8707], ["O", 0.9561, 0.7021, 0.913], ["Tb", 0.6189, 0.5404, 0.8283], ["Ti", 0.2299, 0.5205, 0.684], ["O", 0.0721, 0.3971, 0.7054], ["O", 0.6986, 0.3695, 0.8487], ["O", 0.0949, 0.6573, 0.7014], ["O", 0.3831, 0.5197, 0.9162], ["O", 0.1884, 0.4723, 0.7636], ["O", 0.6942, 0.3749, 0.9633], ["Ti", 0.8284, 0.9914, 0.6769], ["O", 0.6671, 0.8497, 0.6542], ["O", 0.479, 0.0092, 0.6563], ["O", 0.9698, 0.3721, 0.8237], ["O", 0.1456, 0.8259, 0.6553], ["O", 0.2188, 0.2699, 0.9038], ["Ti", 0.8875, 0.4849, 0.8357], ["O", 0.0024, 0.4937, 0.6536], ["O", 0.3405, 0.0448, 0.7094], ["O", 0.6095, 0.3268, 0.7588], ["Tb", 0.7083, 0.0339, 0.9303], ["O", 0.9784, 0.0003, 0.6547], ["Ti", 0.5994, 0.2907, 0.8907], ["O", 0.3478, 0.5992, 0.856], ["Tb", 0.3185, 0.8432, 0.69], ["O", 0.4484, 0.5238, 0.7944], ["O", 0.6595, 0.9, 0.7572], ["O", 0.6238, 0.9419, 0.8484], ["Tb", 0.0746, 0.1053, 0.871], ["O", 0.2105, 0.3157, 0.8468], ["Tb", 0.6541, 0.1269, 0.7549], ["Ti", 0.341, 0.441, 0.8759], ["O", 0.1892, 0.354, 0.6542], ["O", 0.9867, 0.9848, 0.9635], ["Tb", 0.3711, 0.039, 0.9271], ["O", 0.189, 0.9604, 0.7723], ["O", 0.197, 0.3383, 0.9637], ["O", 0.9095, 0.4288, 0.7415], ["O", 0.3249, 0.1725, 0.963], ["Tb", 0.9829, 0.907, 0.8024], ["Ti", 0.3097, 0.2977, 0.6801], ["Ti", 0.1048, 0.5622, 0.7404], ["O", 0.5112, 0.4548, 0.8695], ["Tb", 0.622, 0.5819, 0.6911], ["O", 0.3584, 0.4761, 0.6992], ["Ti", 0.2925, 0.8602, 0.7814], ["Ti", 0.8511, 0.1749, 0.8123], ["O", 0.4671, 0.2821, 0.9173], ["O", 0.8431, 0.1744, 0.9632], ["O", 0.8328, 0.6795, 0.6544], ["O", 0.7618, 0.8171, 0.7042], ["O", 0.6447, 0.1812, 0.7069], ["O", 0.0302, 0.6342, 0.8562]]}, "structure_after_r2scan": {"lattice_angstrom": [[9.228, 5.328, 0.0], [-9.228, 5.328, 0.0], [0.0, 0.0, 44.382]], "sites_fractional": [["Si", 0.9974, 0.5001, 0.6176], ["Si", 0.1628, 0.8302, 0.618], ["Si", 0.9959, 0.998, 0.6175], ["Si", 0.1701, 0.335, 0.6174], ["Si", 0.3306, 0.6652, 0.6171], ["Si", 0.3338, 0.1644, 0.6156], ["Si", 0.4984, 0.4966, 0.6162], ["Si", 0.6644, 0.8342, 0.6173], ["Si", 0.4965, 0.9992, 0.6181], ["Si", 0.6656, 0.3306, 0.6175], ["Si", 0.8314, 0.6666, 0.6177], ["Si", 0.8328, 0.1636, 0.6182], ["C", 0.1648, 0.6656, 0.6033], ["C", 0.3301, 0.9962, 0.6033], ["C", 0.1653, 0.1653, 0.6039], ["C", 0.3332, 0.5007, 0.6027], ["C", 0.4973, 0.833, 0.604], ["C", 0.5003, 0.331, 0.6023], ["C", 0.6652, 0.6669, 0.6038], ["C", 0.8317, 0.9991, 0.6028], ["C", 0.6659, 0.164, 0.604], ["C", 0.8305, 0.4991, 0.6036], ["C", 0.9986, 0.8329, 0.6037], ["C", 1.0, 0.3324, 0.6045], ["Si", 0.1663, 0.6665, 0.5609], ["Si", 0.3326, 0.9988, 0.5607], ["Si", 0.166, 0.1663, 0.5609], ["Si", 0.3331, 0.5003, 0.5605], ["Si", 0.4994, 0.8334, 0.561], ["Si", 0.5006, 0.3329, 0.5604], ["Si", 0.6666, 0.6669, 0.561], ["Si", 0.833, 0.9999, 0.5606], ["Si", 0.6665, 0.1659, 0.5611], ["Si", 0.8325, 0.4997, 0.561], ["Si", 0.9998, 0.8332, 0.561], ["Si", 1.0, 0.333, 0.5613], ["C", 0.1667, 0.5, 0.5467], ["C", 0.3333, 0.8333, 0.5467], ["C", 0.1667, 1.0, 0.5467], ["C", 0.3333, 0.3333, 0.5467], ["C", 0.5, 0.6667, 0.5467], ["C", 0.5, 0.1667, 0.5467], ["C", 0.6667, 0.5, 0.5467], ["C", 0.8333, 0.8333, 0.5467], ["C", 0.6667, 1.0, 0.5467], ["C", 0.8333, 0.3333, 0.5467], ["C", 0.0, 0.6667, 0.5467], ["C", 0.0, 0.1667, 0.5467], ["Si", 0.1667, 0.5, 0.504], ["Si", 0.3333, 0.8333, 0.504], ["Si", 0.1667, 1.0, 0.504], ["Si", 0.3333, 0.3333, 0.504], ["Si", 0.5, 0.6667, 0.504], ["Si", 0.5, 0.1667, 0.504], ["Si", 0.6667, 0.5, 0.504], ["Si", 0.8333, 0.8333, 0.504], ["Si", 0.6667, 1.0, 0.504], ["Si", 0.8333, 0.3333, 0.504], ["Si", 0.0, 0.6667, 0.504], ["Si", 0.0, 0.1667, 0.504], ["C", 0.1667, 0.6667, 0.4898], ["C", 0.3333, 0.0, 0.4898], ["C", 0.1667, 0.1667, 0.4898], ["C", 0.3333, 0.5, 0.4898], ["C", 0.5, 0.8333, 0.4898], ["C", 0.5, 0.3333, 0.4898], ["C", 0.6667, 0.6667, 0.4898], ["C", 0.8333, 0.0, 0.4898], ["C", 0.6667, 0.1667, 0.4898], ["C", 0.8333, 0.5, 0.4898], ["C", 0.0, 0.8333, 0.4898], ["C", 0.0, 0.3333, 0.4898], ["Si", 0.1667, 0.6667, 0.4473], ["Si", 0.3333, 0.0, 0.4473], ["Si", 0.1667, 0.1667, 0.4473], ["Si", 0.3333, 0.5, 0.4473], ["Si", 0.5, 0.8333, 0.4473], ["Si", 0.5, 0.3333, 0.4473], ["Si", 0.6667, 0.6667, 0.4473], ["Si", 0.8333, 0.0, 0.4473], ["Si", 0.6667, 0.1667, 0.4473], ["Si", 0.8333, 0.5, 0.4473], ["Si", 0.0, 0.8333, 0.4473], ["Si", 0.0, 0.3333, 0.4473], ["C", 1.0, 0.5, 0.4332], ["C", 0.1667, 0.8333, 0.4332], ["C", 0.0, 0.0, 0.4332], ["C", 0.1667, 0.3333, 0.4332], ["C", 0.3333, 0.6667, 0.4332], ["C", 0.3333, 0.1667, 0.4332], ["C", 0.5, 0.5, 0.4332], ["C", 0.6667, 0.8333, 0.4332], ["C", 0.5, 1.0, 0.4332], ["C", 0.6667, 0.3333, 0.4332], ["C", 0.8333, 0.6667, 0.4332], ["C", 0.8333, 0.1667, 0.4332], ["Si", 1.0, 0.5, 0.3905], ["Si", 0.1667, 0.8333, 0.3905], ["Si", 0.0, 0.0, 0.3905], ["Si", 0.1667, 0.3333, 0.3905], ["Si", 0.3333, 0.6667, 0.3905], ["Si", 0.3333, 0.1667, 0.3905], ["Si", 0.5, 0.5, 0.3905], ["Si", 0.6667, 0.8333, 0.3905], ["Si", 0.5, 1.0, 0.3905], ["Si", 0.6667, 0.3333, 0.3905], ["Si", 0.8333, 0.6667, 0.3905], ["Si", 0.8333, 0.1667, 0.3905], ["C", 0.1667, 0.6667, 0.3763], ["C", 0.3333, 0.0, 0.3763], ["C", 0.1667, 0.1667, 0.3763], ["C", 0.3333, 0.5, 0.3763], ["C", 0.5, 0.8333, 0.3763], ["C", 0.5, 0.3333, 0.3763], ["C", 0.6667, 0.6667, 0.3763], ["C", 0.8333, 0.0, 0.3763], ["C", 0.6667, 0.1667, 0.3763], ["C", 0.8333, 0.5, 0.3763], ["C", 0.0, 0.8333, 0.3763], ["C", 0.0, 0.3333, 0.3763], ["H", 0.1667, 0.6667, 0.3522], ["H", 0.3333, 0.0, 0.3522], ["H", 0.1667, 0.1667, 0.3522], ["H", 0.3333, 0.5, 0.3522], ["H", 0.5, 0.8333, 0.3522], ["H", 0.5, 0.3333, 0.3522], ["H", 0.6667, 0.6667, 0.3522], ["H", 0.8333, 0.0, 0.3522], ["H", 0.6667, 0.1667, 0.3522], ["H", 0.8333, 0.5, 0.3522], ["H", 0.0, 0.8333, 0.3522], ["H", 0.0, 0.3333, 0.3522], ["Si", 0.9999, 0.4999, 0.9992], ["Si", 0.1689, 0.8363, 0.0004], ["Si", 0.997, 0.9982, 0.0003], ["Si", 0.17, 0.333, 0.0], ["Si", 0.3366, 0.6679, 0.0], ["Si", 0.3313, 0.1659, 0.0003], ["Si", 0.5011, 0.5007, 0.0008], ["Si", 0.6664, 0.8328, 0.0004], ["Si", 0.503, 0.0009, 0.999], ["Si", 0.6701, 0.338, 0.0], ["Si", 0.8355, 0.6671, 0.0012], ["Si", 0.8362, 0.1691, 0.9993], ["C", 0.1683, 0.6678, 0.0126], ["C", 0.3358, 0.0011, 0.0137], ["C", 0.1646, 0.1646, 0.0143], ["C", 0.3347, 0.5012, 0.0145], ["C", 0.5011, 0.8344, 0.0143], ["C", 0.4999, 0.3333, 0.0138], ["C", 0.6684, 0.6671, 0.0141], ["C", 0.8324, 0.9999, 0.014], ["C", 0.6682, 0.169, 0.0134], ["C", 0.8361, 0.5017, 0.015], ["C", 0.0018, 0.834, 0.0147], ["C", 0.0035, 0.3356, 0.0133], ["Si", 0.1668, 0.6666, 0.0562], ["Si", 0.3339, 0.0002, 0.0565], ["Si", 0.1658, 0.166, 0.0567], ["Si", 0.3334, 0.5002, 0.0568], ["Si", 0.5002, 0.8337, 0.0566], ["Si", 0.4999, 0.3332, 0.0566], ["Si", 0.6669, 0.6666, 0.0568], ["Si", 0.8329, 0.9999, 0.0565], ["Si", 0.6667, 0.167, 0.0562], ["Si", 0.8339, 0.5001, 0.057], ["Si", 0.0004, 0.8334, 0.057], ["Si", 0.0006, 0.3338, 0.0562], ["C", 0.1667, 0.5, 0.0708], ["C", 0.3333, 0.8333, 0.0708], ["C", 0.1667, 1.0, 0.0708], ["C", 0.3333, 0.3333, 0.0708], ["C", 0.5, 0.6667, 0.0708], ["C", 0.5, 0.1667, 0.0708], ["C", 0.6667, 0.5, 0.0708], ["C", 0.8333, 0.8333, 0.0708], ["C", 0.6667, 1.0, 0.0708], ["C", 0.8333, 0.3333, 0.0708], ["C", 0.0, 0.6667, 0.0708], ["C", 0.0, 0.1667, 0.0708], ["Si", 0.1667, 0.5, 0.1135], ["Si", 0.3333, 0.8333, 0.1135], ["Si", 0.1667, 1.0, 0.1135], ["Si", 0.3333, 0.3333, 0.1135], ["Si", 0.5, 0.6667, 0.1135], ["Si", 0.5, 0.1667, 0.1135], ["Si", 0.6667, 0.5, 0.1135], ["Si", 0.8333, 0.8333, 0.1135], ["Si", 0.6667, 1.0, 0.1135], ["Si", 0.8333, 0.3333, 0.1135], ["Si", 0.0, 0.6667, 0.1135], ["Si", 0.0, 0.1667, 0.1135], ["C", 0.1667, 0.6667, 0.1277], ["C", 0.3333, 0.0, 0.1277], ["C", 0.1667, 0.1667, 0.1277], ["C", 0.3333, 0.5, 0.1277], ["C", 0.5, 0.8333, 0.1277], ["C", 0.5, 0.3333, 0.1277], ["C", 0.6667, 0.6667, 0.1277], ["C", 0.8333, 0.0, 0.1277], ["C", 0.6667, 0.1667, 0.1277], ["C", 0.8333, 0.5, 0.1277], ["C", 0.0, 0.8333, 0.1277], ["C", 0.0, 0.3333, 0.1277], ["Si", 0.1667, 0.6667, 0.1702], ["Si", 0.3333, 0.0, 0.1702], ["Si", 0.1667, 0.1667, 0.1702], ["Si", 0.3333, 0.5, 0.1702], ["Si", 0.5, 0.8333, 0.1702], ["Si", 0.5, 0.3333, 0.1702], ["Si", 0.6667, 0.6667, 0.1702], ["Si", 0.8333, 0.0, 0.1702], ["Si", 0.6667, 0.1667, 0.1702], ["Si", 0.8333, 0.5, 0.1702], ["Si", 0.0, 0.8333, 0.1702], ["Si", 0.0, 0.3333, 0.1702], ["C", 1.0, 0.5, 0.1843], ["C", 0.1667, 0.8333, 0.1843], ["C", 0.0, 0.0, 0.1843], ["C", 0.1667, 0.3333, 0.1843], ["C", 0.3333, 0.6667, 0.1843], ["C", 0.3333, 0.1667, 0.1843], ["C", 0.5, 0.5, 0.1843], ["C", 0.6667, 0.8333, 0.1843], ["C", 0.5, 1.0, 0.1843], ["C", 0.6667, 0.3333, 0.1843], ["C", 0.8333, 0.6667, 0.1843], ["C", 0.8333, 0.1667, 0.1843], ["Si", 1.0, 0.5, 0.2269], ["Si", 0.1667, 0.8333, 0.2269], ["Si", 0.0, 0.0, 0.2269], ["Si", 0.1667, 0.3333, 0.2269], ["Si", 0.3333, 0.6667, 0.2269], ["Si", 0.3333, 0.1667, 0.2269], ["Si", 0.5, 0.5, 0.2269], ["Si", 0.6667, 0.8333, 0.2269], ["Si", 0.5, 1.0, 0.2269], ["Si", 0.6667, 0.3333, 0.2269], ["Si", 0.8333, 0.6667, 0.2269], ["Si", 0.8333, 0.1667, 0.2269], ["C", 0.1667, 0.6667, 0.2411], ["C", 0.3333, 0.0, 0.2411], ["C", 0.1667, 0.1667, 0.2411], ["C", 0.3333, 0.5, 0.2411], ["C", 0.5, 0.8333, 0.2411], ["C", 0.5, 0.3333, 0.2411], ["C", 0.6667, 0.6667, 0.2411], ["C", 0.8333, 0.0, 0.2411], ["C", 0.6667, 0.1667, 0.2411], ["C", 0.8333, 0.5, 0.2411], ["C", 0.0, 0.8333, 0.2411], ["C", 0.0, 0.3333, 0.2411], ["H", 0.1667, 0.6667, 0.2652], ["H", 0.3333, 0.0, 0.2652], ["H", 0.1667, 0.1667, 0.2652], ["H", 0.3333, 0.5, 0.2652], ["H", 0.5, 0.8333, 0.2652], ["H", 0.5, 0.3333, 0.2652], ["H", 0.6667, 0.6667, 0.2652], ["H", 0.8333, 0.0, 0.2652], ["H", 0.6667, 0.1667, 0.2652], ["H", 0.8333, 0.5, 0.2652], ["H", 0.0, 0.8333, 0.2652], ["H", 0.0, 0.3333, 0.2652], ["Ti", 0.0149, 0.846, 0.9418], ["O", 0.7771, 0.4075, 0.9057], ["O", 0.6633, 0.3157, 0.6549], ["O", 0.4353, 0.9034, 0.7519], ["Ti", 0.8415, 0.5023, 0.9406], ["O", 0.4907, 0.4812, 0.6522], ["O", 0.8356, 0.7565, 0.7682], ["O", 0.5907, 0.1128, 0.9064], ["Ti", 0.0849, 0.7816, 0.8806], ["Ti", 0.5134, 0.1723, 0.682], ["Ti", 0.4728, 0.3509, 0.7662], ["O", 0.571, 0.7854, 0.9065], ["O", 0.8615, 0.076, 0.7145], ["Tb", 0.2317, 0.4598, 0.8134], ["Tb", 0.4655, 0.6636, 0.7589], ["O", 0.1214, 0.9558, 0.9093], ["O", 0.075, 0.8938, 0.8496], ["O", 0.0172, 0.0194, 0.7559], ["Ti", 0.9889, 0.7096, 0.6845], ["O", 0.4759, 0.2804, 0.8073], ["O", 0.8262, 0.549, 0.7043], ["O", 0.6531, 0.8204, 0.9631], ["O", 0.8499, 0.9994, 0.8921], ["O", 0.4526, 0.1283, 0.862], ["Tb", 0.8614, 0.3487, 0.6888], ["O", 0.5032, 0.9954, 0.9621], ["O", 0.1675, 0.8494, 0.9625], ["O", 0.6738, 0.1347, 0.8058], ["O", 0.2695, 0.833, 0.8892], ["O", 0.3518, 0.6694, 0.9626], ["O", 0.8481, 0.6711, 0.9637], ["O", 0.8941, 0.1754, 0.7733], ["Ti", 0.519, 0.1552, 0.8249], ["O", 0.3305, 0.6569, 0.7176], ["O", 0.3779, 0.9596, 0.8144], ["O", 0.2942, 0.2249, 0.7536], ["O", 0.8351, 0.154, 0.6557], ["O", 0.4975, 0.5055, 0.9634], ["O", 0.9882, 0.5021, 0.962], ["Ti", 0.1914, 0.0202, 0.7321], ["Ti", 0.8256, 0.8896, 0.7415], ["Tb", 0.8085, 0.5369, 0.7555], ["Tb", 0.0828, 0.2404, 0.7398], ["O", 0.7392, 0.7286, 0.8507], ["O", 0.0428, 0.8562, 0.7115], ["O", 0.3443, 0.1659, 0.6526], ["Ti", 0.3235, 0.321, 0.9381], ["O", 0.1708, 0.1552, 0.7032], ["O", 0.5827, 0.5325, 0.7436], ["O", 0.3256, 0.6645, 0.6546], ["Ti", 0.4899, 0.6611, 0.9407], ["O", 0.4884, 0.3148, 0.6985], ["O", 0.8395, 0.5517, 0.8073], ["Tb", 0.3862, 0.8035, 0.8496], ["O", 0.3414, 0.7037, 0.8004], ["O", 0.1134, 0.6727, 0.7671], ["O", 0.9375, 0.0467, 0.8244], ["Ti", 0.6986, 0.8451, 0.8724], ["O", 0.9516, 0.6884, 0.9134], ["Tb", 0.6203, 0.5173, 0.8286], ["Ti", 0.2499, 0.5152, 0.6851], ["O", 0.0833, 0.3905, 0.7039], ["O", 0.7015, 0.349, 0.8483], ["O", 0.1085, 0.6511, 0.703], ["O", 0.3868, 0.5041, 0.9155], ["O", 0.2001, 0.4607, 0.7624], ["O", 0.6879, 0.3672, 0.9637], ["Ti", 0.8286, 0.9832, 0.6769], ["O", 0.668, 0.8489, 0.6543], ["O", 0.4827, 0.0023, 0.6554], ["O", 0.9732, 0.353, 0.8239], ["O", 0.1539, 0.8201, 0.6554], ["O", 0.2117, 0.2538, 0.9041], ["Ti", 0.8906, 0.4656, 0.8359], ["O", 0.992, 0.5034, 0.654], ["O", 0.3429, 0.0321, 0.7085], ["O", 0.6185, 0.3083, 0.759], ["Tb", 0.7053, 0.0213, 0.9309], ["O", 0.9782, 0.9956, 0.6547], ["Ti", 0.5933, 0.2742, 0.8903], ["O", 0.3485, 0.5764, 0.8554], ["Tb", 0.3297, 0.834, 0.6897], ["O", 0.4513, 0.4994, 0.7942], ["O", 0.6702, 0.8841, 0.7588], ["O", 0.6155, 0.9166, 0.8489], ["Tb", 0.0681, 0.0824, 0.8713], ["O", 0.2096, 0.2923, 0.8462], ["Tb", 0.6679, 0.1085, 0.7533], ["Ti", 0.338, 0.4168, 0.8757], ["O", 0.1959, 0.3465, 0.6545], ["O", 0.984, 0.9759, 0.9634], ["Tb", 0.3666, 0.0236, 0.9277], ["O", 0.1994, 0.9436, 0.7698], ["O", 0.1936, 0.3309, 0.9636], ["O", 0.9186, 0.4106, 0.7409], ["O", 0.3235, 0.1654, 0.9634], ["Tb", 0.0026, 0.8979, 0.8003], ["Ti", 0.3137, 0.2852, 0.6798], ["Ti", 0.1112, 0.5479, 0.7399], ["O", 0.5039, 0.4202, 0.8689], ["Tb", 0.6325, 0.5668, 0.691], ["O", 0.3643, 0.457, 0.7019], ["Ti", 0.3017, 0.8428, 0.7802], ["Ti", 0.8575, 0.1568, 0.8118], ["O", 0.4591, 0.2622, 0.9168], ["O", 0.8398, 0.1681, 0.9633], ["O", 0.8345, 0.6729, 0.6548], ["O", 0.7604, 0.8062, 0.7042], ["O", 0.6457, 0.1658, 0.7059], ["O", 0.0318, 0.6127, 0.8571]]}, "definitions": "The barrier for holes is the channel's valence edge less the insulator's, and that for electrons is the insulator's conduction edge less the channel's. By our own rule, the glass's valence edge passes over one filled level for every 20 anions, which in oxides usually puts it 0.2 to 0.7 eV under the highest, and with nitrogen can put it further. Its conduction edge passes over up to as many empty levels that are spread over fewer than ten atoms.", "notes_on_the_results": {"known_limit": "Against 12 measured cases on GaN and SiC, ten of this method's conduction edges were within about 0.8 eV, as often high as low. MgO's was about 3 eV too low, and that of an oxide of Al and Ti 1.5 eV too high. So a change in the barrier for electrons between insulators was no better than predicting none. Where our DFT code holds a lanthanide's 4f shell in the core, it uses pslibrary's PAW files with an added f projector. That projector was set by agreement with VASP, so a repeat in VASP isn't wholly independent. "}, "run_times": ["r²SCAN and HSE06 on the channel's crystal in our DFT code (8 atoms): 8 s on 16 vCPUs (Intel Xeon).", "melt, quench and vibrations of the glass with PET-MAD, 6 runs (98 atoms): 2,085 to 2,365 s each on 4 vCPUs (AMD EPYC).", "r²SCAN relaxation of the glass in our DFT code, 6 runs (98 atoms): 110 to 521 s each on 16 vCPUs (AMD EPYC, Intel Xeon).", "levels of the glass in our DFT code, once with HSE06 and twice with dielectric-dependent PBE0, 6 runs (98 atoms): 219 to 518 s each on 16 vCPUs (AMD EPYC, Intel Xeon).", "melt and quench of the insulator on the channel with PET-MAD, 10 runs (278 atoms): 1,041 to 1,723 s each on 16 vCPUs (AMD EPYC, Intel Xeon).", "r²SCAN relaxation of the stack in our DFT code, 10 runs (374 atoms): 182 to 368 s each on 16 vCPUs (AMD EPYC, Intel Xeon)."]}